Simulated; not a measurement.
{"formula": "Co2CuGe2", "space_group": "Pmma", "property": "relaxed structure and formation energy", "method": {"name": "r²SCAN", "program": "dft", "known_error": "On magnetic metals in our tests, it missed measured formation enthalpies by 0.08 eV per atom and volumes by 2% on average."}, "notes": ["A learned potential took the relaxation's first steps, and DFT finished it. No distortion of lower symmetry was looked for, except any that an order of spins or orbitals brings, so the crystal may be unstable against one.", "The hull is built from a list of measured and predicted phases of these elements, in the same method. Most of those were relaxed by a learned potential and then loosely by DFT, which in a few left the potential's cell as it was.", "In our tests the cohesive energies of 22 transition metals missed by 0.4 eV per atom on average, and a compound carries its elements' errors in proportion.", "The states at the Fermi level are averaged over about 0.1 eV.", "A label such as Co1 counts that element's sites, in the structure's order.", "The formation energy is relative to ferromagnetic fcc Co (lower in r²SCAN than its usual form), fcc Cu and diamond Ge.", "Our list of phases has no other structure of this formula, so none was compared.", "r²SCAN puts the magnetic metals Cr, Fe and Co too low in energy beside many of their compounds, so one that has been made can seem unstable, most of all where that element is among its competing phases. In our tests, the formation energies of CoSb, Co₂P, Zr₂Co, HfCo₂, FeGe, FeSi and Cr₃Si lay about 0.1 to 0.2 eV per atom above measured ones, but those of Pt's alloys with Cr or Fe (CrPt₃, FePt, FePt₃ and Fe₃Pt) lay about as far below.", "r²SCAN can give a metal moments that are too large, or that the real one lacks, and can choose the wrong order."], "values": {"formation_energy_eV_per_atom": -0.058, "energy_above_hull_meV_per_atom": 25, "cohesive_energy_eV_per_atom": 4.28, "band_gap_eV": 0.0, "states_at_fermi_level_per_eV_per_atom": 0.41, "unenhanced_sommerfeld_coefficient_mJ_per_K2_per_mol_of_atoms": 0.96, "density_g_per_cm3": 8.62, "volume_Å3_per_atom": 12.59, "magnetic_order": "ferromagnetic", "kind_of_order_is_decided_in_this_method": true, "net_moment_μB_per_formula_unit": 0.89, "dimensions_of_bonding": 3, "is_polar": false, "nearest_neighbours_Å": {"Co–Ge": 2.36, "Cu–Cu": 2.48}, "neighbours": {"Co1": "6 Ge (2 at 2.36 and 4 at 2.42 Å) and 4 Co (2 at 2.48 and 2 at 2.58 Å)", "Co2": "5 Ge (1 at 2.36, 2 at 2.41 and 2 at 2.49 Å), 4 Cu at 2.51 Å and 2 Co at 2.58 Å", "Cu": "2 Cu at 2.48 Å, 4 Co at 2.51 Å and 6 Ge (4 at 2.63 and 2 at 2.80 Å)", "Ge1": "5 Co (3 at 2.36 and 2 at 2.49 Å) and 4 Cu at 2.63 Å", "Ge2": "6 Co (2 at 2.41 and 4 at 2.42 Å) and 2 Cu at 2.80 Å"}, "shortest_distances_of_other_pairs_Å": {"Ge–Ge": 2.96}, "lowest_mixture_of_other_formulas": [{"formula": "CoGe", "space_group": "Pnma", "share_of_atoms": 0.8, "formation_energy_eV_per_atom": -0.104, "structure_is_by_analogy": true}, {"formula": "Cu", "share_of_atoms": 0.2}], "energy_above_that_mixture_meV_per_atom": 25}, "structure": {"cell": {"a": 4.96, "b": 3.831, "c": 6.626}, "sites": [["Co", "2a", 0, 0, 0], ["Co", "2e", 0.25, 0, 0.3413], ["Cu", "2d", 0, 0.5, 0.5], ["Ge", "2e", 0.25, 0, 0.6968], ["Ge", "2f", 0.25, 0.5, 0.1217]], "relaxed_in": "r²SCAN", "before_relaxation": {"source": "a calculated one from the Materials Project", "space_group": "Pmma", "cell": {"a": 4.959, "b": 3.827, "c": 6.622}, "sites": [["Co", "2a", 0, 0, 0], ["Co", "2e", 0.25, 0, 0.3412], ["Cu", "2d", 0, 0.5, 0.5], ["Ge", "2e", 0.25, 0, 0.6969], ["Ge", "2f", 0.25, 0.5, 0.1212]]}}, "notes_on_the_results": {"notes": ["The relaxed crystal is itself among the listed phases, one from the Materials Project, and the Materials Project or the COD lists a sample in its space group."]}, "run_times": {"relaxation_and_ground_state": ["r²SCAN single point, 10 runs (10 atoms): from 14 s (350 k-points, light settings) to 95 s (350 k-points, spin-polarised, light settings) on 4 vCPUs (AMD EPYC), summing to 8.8 min.", "r²SCAN single point, 14 runs (spin-polarised): from 17 s (20 atoms, 168 k-points, light settings) to 1.8 min (40 atoms, 90 k-points, light settings) on 16 vCPUs (AMD EPYC), summing to 9.7 min.", "r²SCAN relaxation (10 atoms, 280 k-points, spin-polarised, 6 steps): 75 s on 16 vCPUs (AMD EPYC).", "r²SCAN single point with band energies (10 atoms, 720 k-points, bands at 290 k-points, spin-polarised): 64 s on 16 vCPUs (AMD EPYC).", "Together these used 3.8 vCPU-hours."]}}